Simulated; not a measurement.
{"material": "amorphous Si₃N₄", "defect": "Bi in place of Si", "method": "These results are calculated by density functional theory, in the hybrid HSE06 unless a key names another functional. The film is modelled by 6 periodic cells, with no surface, which were chosen from 32 for a low energy, a wide gap and few dangling bonds. First learned NEP potentials quenched them from the melt at about 20 K/ps and a chosen density, with springs against gas molecules, and the learned PET-MAD-S 1.6 annealed those. r²SCAN then aged each by keeping whichever of over 100 local disturbances lowered it, and r²SCAN+rVV10 relaxed it to zero stress. Plain r²SCAN then relaxed its atoms once more. Each site is a random Si atom of a cell. The film only relaxes about the defect, and isn't melted or annealed with it, so an impurity that was there during growth may be bonded otherwise. Our plane-wave PAW DFT code relaxed each charge at fixed volume and spin, first in r²SCAN (500 eV) from distorted starts and from the neighbouring charges' structures, and then in HSE06 (450 eV) from the best of those, at Γ. Spin–orbit coupling and zero-point motion are left out. Charged cells have Kumagai and Oba's correction, and vertical levels that of Gake et al., both in our own code, with the film's dielectric constants from perturbation theory in r²SCAN, at Γ in one to three of its cells.", "known_error": "In our tests, mostly on vacancies, H and main-group guests in oxides and nitrides, a site's thermodynamic level in HSE06 moved by 0.05 eV in VASP at the same structures (root mean square), by 0.2 in a cell four times as large, and by 0.2 with 60% more starts, which moved a mean of six sites by 0.1. Most hardly moved, and a few by 1 eV or more. Those starts moved HSE06's vertical levels by 0.4 eV, and formation energies in both HSE06 and r²SCAN by 0.2, apart from two sites in Si₃N₄. Where we compared them, HSE06's gaps of such cells lay from about 1.5 eV under measured ones (SiO₂ and AlN) to about 1 over (Nb₂O₅), so whether a level near an edge is in a real film's gap isn't settled.", "check_against_measurements": "We found no measured level of an identified defect in an amorphous nitride. In HSE06, eleven vertical levels in amorphous oxides were 0.9 eV from measured absorption, photoemission and detrapping energies (root mean square), which misses our bar of 0.6, though an absorption also has the attraction that these leave out. The error in a change was 1.2 eV, against 2.1 for predicting none. HSE06's thermodynamic levels in two silicate glasses failed against redox potentials in melts: under 80% of pairs were in order, and changes were worse than predicting none. A melt compensates each charge and these cells don't, and the errors follow the defect's charge, by about 1 eV for each unit.", "warnings": [], "definitions": "A level is the Fermi level at which two relaxed charges are equal in energy, whatever barrier lies between them. A vertical level keeps the atoms of its first charge, and has no attraction between electron and hole. Each method's edges are its own highest filled and lowest empty levels of the same cell with nothing added. They can be tail states, and they and the film's own traps can lie on the miscoordinated atoms that a fast quench leaves. U is the level at which a charge gains an electron less that at which it loses one. It is given only at sites where every carrier is on or beside the defect, and the spin on the Bi changes in both steps with no bond between anions made or broken, so its mean needn't be the difference of the mean levels. A carrier counts as spread if under about half of it lies in a sphere of 15 atoms' volume. So small a cell can't hold a shallow, hydrogen-like state. A state with no unpaired electron is spin-restricted. Each method has its own state of each charge, which is the lowest that it found, except that one with a spread carrier has to be 0.7 eV lower to count, and one with a carrier trapped elsewhere 0.5 eV. Charges that weren't tried can be lower, as the film itself can trap further carriers. A bond is any contact within 0.45 Å of the covalent radii's sum that no third atom bridges at over 80°. Formation energies have the Fermi level at the method's own valence edge, and exchange atoms with rhombohedral Bi and Si. They leave out what the glass itself gained, where undoing the defect shows a gain. If the Bi held all the change, its formal valence would be the charge plus 4. An atom's spin or share is that in its Voronoi cell.", "charges_tried": ["+1", "0", "−1", "−2"], "site": "4 of 6", "place_angstrom": [1.18, 5.39, 6.84], "bonds_of_the_Si_that_was_there_in_r2scan": "N at 1.69, N at 1.70, N at 1.75, N at 1.77 Å", "the_host_cells_atoms_by_number_of_bonds_in_r2scan": {"N": {"2": 3, "3": 56, "4": 5}, "Si": {"4": 46, "5": 2}}, "structure_before_relaxing_made_from_the_r2scan_host": {"lattice_angstrom": [[10.895, -0.11, -0.23], [-0.111, 10.593, 0.037], [-0.231, 0.037, 10.568]], "positions_angstrom": {"N1": [8.18, 4.23, 0.93], "N2": [6.52, 0.1, 9.46], "N3": [7.82, 9.2, 4.79], "N4": [3.16, 2.53, 0.58], "N5": [0.16, 4.86, 8.09], "N6": [5.73, 0.32, 6.84], "N7": [5.23, 3.56, 2.25], "N8": [5.9, 0.13, 4.06], "N9": [1.57, 10.33, 7.78], "N10": [7.11, 6.58, 0.59], "N11": [5.29, 4.15, 7.15], "N12": [2.09, 9.65, 10.44], "N13": [7.27, 9.54, 2.02], "N14": [4.32, 7.58, 6.56], "N15": [3.23, 3.65, 5.17], "N16": [2.48, 4.24, 2.72], "N17": [7.47, 2.34, 8.16], "N18": [1.25, 0.19, 2.22], "N19": [9.86, 2.35, 6.88], "N20": [9.54, 6.27, 9.98], "N21": [8.59, 1.46, 0.4], "N22": [4.88, 6.47, 9.06], "N23": [1.02, 7.09, 6.51], "N24": [9.58, 3.28, 4.01], "N25": [4.81, 5.26, 4.49], "N26": [6.9, 1.74, 2.34], "N27": [1.92, 1.7, 6.45], "N28": [6.91, 8.38, 7.76], "N29": [8.71, 10.39, 7.96], "N30": [4.51, 9.2, 8.72], "N31": [4.66, 8.19, 0.63], "N32": [4.71, 6.1, 1.79], "N33": [8.92, 7.16, 2.11], "N34": [7.29, 5.13, 8.63], "N35": [2.18, 9.92, 4.8], "N36": [9.76, 3.53, 9.56], "N37": [10.87, 2.75, 1.55], "N38": [7.17, 5.26, 3.31], "N39": [8.37, 8.78, 10.25], "N40": [5.85, 2.62, 10.38], "N41": [7.79, 4.11, 5.99], "N42": [1.22, 1.8, 4.05], "N43": [1.27, 2.48, 8.97], "N44": [5.33, 8.03, 3.6], "N45": [9.33, 7.93, 6.5], "N46": [3.6, 4.05, 9.38], "N47": [-0.28, 8.82, 8.97], "N48": [2.66, 8.55, 2.48], "N49": [1.31, 4.8, 0.21], "N50": [10.42, 10.21, 5.78], "N51": [2.99, 6.85, 4.39], "N52": [9.47, 0.51, 3.03], "N53": [5.72, 2.46, 4.88], "N54": [2.82, 5.52, 7.28], "N55": [0.02, 5.5, 2.73], "N56": [2.38, 7.81, 8.79], "N57": [3.78, 1.49, 3.0], "N58": [8.13, 1.24, 5.53], "N59": [3.88, 1.31, 8.79], "N60": [9.49, 5.95, 4.81], "N61": [0.95, 4.51, 5.32], "N62": [0.29, 7.95, 4.06], "N63": [0.25, 8.2, 1.18], "N64": [6.75, 6.78, 5.57], "Si65": [7.53, 9.54, 8.91], "Si66": [2.08, 3.61, 10.06], "Si67": [6.29, 0.96, 5.51], "Si68": [5.5, 5.11, 2.94], "Si69": [5.27, 7.87, 7.98], "Si70": [10.62, 7.15, 2.35], "Si71": [8.03, 5.71, 1.96], "Si72": [4.94, 7.01, 5.02], "Si73": [5.34, 6.65, 0.23], "Si74": [1.35, 0.1, 6.06], "Si75": [7.65, 8.09, 6.18], "Si76": [7.79, 5.53, 4.99], "Si77": [4.2, 5.05, 8.19], "Si78": [5.13, 0.16, 8.33], "Si79": [10.46, 7.28, 5.35], "Si80": [6.63, 3.06, 1.33], "Si81": [-0.21, 3.17, 8.38], "Si82": [4.85, 3.74, 5.55], "Si83": [8.1, 0.59, 1.91], "Si84": [1.75, 2.88, 5.28], "Si85": [2.38, 0.58, 3.5], "Si86": [2.02, 8.28, 4.08], "Si87": [7.11, 1.65, 9.69], "Si88": [3.44, 8.7, 9.91], "Si89": [10.62, 5.05, 9.49], "Si90": [6.99, 3.97, 7.55], "Si91": [8.9, 2.9, 5.45], "Si92": [9.89, 9.35, 7.28], "Si93": [9.53, 2.9, 0.5], "Si94": [7.93, 5.56, 10.0], "Si95": [7.91, 8.21, 1.15], "Si96": [9.12, -0.08, 4.68], "Si97": [0.98, 4.37, 1.87], "Si98": [1.35, 9.15, 8.96], "Si99": [4.19, 7.75, 2.26], "Si100": [2.68, 7.22, 7.19], "Si101": [3.54, 2.98, 2.14], "Si102": [11.0, 1.32, 2.58], "Si103": [2.93, 5.1, 4.26], "Si104": [5.48, 1.63, 3.37], "Si105": [6.51, 9.3, 3.63], "Si106": [1.56, 9.36, 1.39], "Si107": [2.27, 1.35, 8.1], "Si108": [10.42, 4.69, 4.07], "Si109": [8.53, 1.32, 7.27], "Si110": [9.9, 7.98, 10.1], "Si111": [4.21, 2.55, 9.93], "Bi112": [1.18, 5.39, 6.84]}}, "gap_in_hse06_ev": 4.14, "gap_in_r2scan_ev": 3.26, "levels": [{"charges": "+1/0", "above_valence_edge_in_hse06_ev": 0.0, "below_conduction_edge_in_hse06_ev": 4.14, "above_valence_edge_in_r2scan_ev": -0.68, "notes_on_hse06": ["Here a carrier lies mainly on the film's atoms beyond the defect's first neighbours at charge +1 and 0, in a trap that the film has anyway or that the defect made."]}, {"charges": "0/−1", "above_valence_edge_in_hse06_ev": 0.63, "below_conduction_edge_in_hse06_ev": 3.51, "above_valence_edge_in_r2scan_ev": 0.1, "notes_on_hse06": ["Here a carrier lies mainly on the film's atoms beyond the defect's first neighbours at charge 0, in a trap that the film has anyway or that the defect made."]}, {"charges": "−1/−2", "above_valence_edge_in_hse06_ev": 3.44, "below_conduction_edge_in_hse06_ev": 0.7, "above_valence_edge_in_r2scan_ev": 2.78, "notes_on_hse06": ["Here a carrier lies mainly on the film's atoms beyond the defect's first neighbours at charge −2, in a trap that the film has anyway or that the defect made."]}], "states_in_hse06": [{"charge": "+1", "unpaired_electrons": 2, "carriers": "some trapped elsewhere in the film", "lowest_of_the_charges_tried_at_fermi_levels": "below 0.00 eV", "formation_energy_in_r2scan_ev": 7.69, "correction_included_in_hse06_ev": 0.7, "bonds_of_the_added_Bi": "N at 2.09, N at 2.15, N at 2.18, N at 2.57 Å", "atoms_with_most_spin": [{"atom": "N6", "spin": 0.76, "from_the_added_atom_angstrom": 6.0, "bonds": "Si at 1.68, Si at 1.71 Å"}, {"atom": "N34", "spin": 0.75, "from_the_added_atom_angstrom": 5.7, "bonds": "Si at 1.67, Si at 1.70 Å"}, {"atom": "N22", "spin": 0.13, "from_the_added_atom_angstrom": 4.7, "bonds": "Si at 1.75, Si at 1.78, Si at 1.84 Å"}], "other_minima": [{"uncorrected_energy_over_this_in_hse06_ev": 0.74, "unpaired_electrons": 0, "carriers": "on or beside the defect"}], "unpaired_electrons_tried_in_either_method": [0, 2], "starts": {"HSE06": 2, "r²SCAN": 25}, "largest_force_ev_per_angstrom": 0.035, "relaxed_positions_of_atoms_that_moved_over_0.15_angstrom": {"N1": [8.13, 3.98, 1.19], "N5": [-0.04, 4.85, 8.1], "N6": [5.87, 0.13, 6.91], "N7": [5.22, 3.47, 2.44], "N9": [1.35, 10.46, 7.64], "N10": [6.99, 7.15, 0.11], "N14": [4.5, 7.61, 6.53], "N15": [3.29, 3.82, 4.88], "N16": [2.3, 4.18, 2.54], "N18": [1.18, 0.19, 2.08], "N20": [9.39, 6.49, 9.7], "N22": [4.99, 6.36, 9.05], "N23": [1.45, 7.66, 5.98], "N24": [9.81, 3.29, 4.22], "N25": [5.18, 5.38, 4.61], "N27": [2.53, 1.55, 6.27], "N28": [7.17, 8.09, 8.06], "N30": [4.61, 9.08, 8.84], "N31": [4.23, 7.85, 0.68], "N32": [5.08, 6.02, 1.84], "N33": [8.84, 7.09, 1.95], "N36": [9.59, 3.52, 9.63], "N38": [7.45, 5.18, 3.39], "N39": [8.56, 9.0, 10.39], "N42": [1.19, 1.55, 4.21], "N45": [9.61, 8.03, 6.47], "N48": [2.82, 9.05, 2.51], "N49": [1.14, 4.76, 0.14], "N50": [10.41, 10.4, 5.69], "N51": [2.93, 6.83, 3.62], "N53": [5.62, 2.47, 5.01], "N54": [2.98, 5.61, 7.17], "N55": [-0.41, 5.4, 2.51], "N56": [2.38, 7.88, 8.6], "N57": [3.62, 1.57, 3.24], "N61": [1.1, 5.25, 4.79], "N62": [0.21, 7.97, 3.89], "N63": [0.38, 8.11, 1.1], "N64": [7.03, 6.83, 5.7], "Si65": [7.68, 9.56, 9.02], "Si68": [5.76, 5.09, 3.04], "Si70": [10.53, 7.2, 2.23], "Si71": [8.59, 5.36, 2.12], "Si72": [5.39, 7.02, 5.14], "Si74": [1.34, 0.28, 5.77], "Si75": [7.95, 8.14, 6.2], "Si76": [7.93, 5.53, 5.04], "Si79": [10.66, 7.29, 5.28], "Si81": [-0.31, 3.17, 8.5], "Si82": [4.9, 3.94, 5.52], "Si84": [2.65, 2.23, 4.72], "Si85": [2.49, 0.04, 3.22], "Si86": [1.91, 8.18, 4.29], "Si88": [3.35, 8.58, 9.88], "Si89": [10.39, 5.1, 9.43], "Si91": [8.99, 2.93, 5.57], "Si92": [10.12, 9.53, 7.22], "Si93": [9.38, 2.86, 0.57], "Si94": [7.68, 6.63, 9.3], "Si97": [0.77, 4.25, 1.75], "Si98": [1.38, 9.25, 8.83], "Si99": [4.06, 7.61, 2.46], "Si100": [2.73, 7.27, 7.04], "Si103": [2.56, 5.17, 3.95], "Bi112": [1.48, 4.25, 6.65]}}, {"charge": "0", "unpaired_electrons": 1, "carriers": "some trapped elsewhere in the film", "lowest_of_the_charges_tried_at_fermi_levels": "above 0.00 eV and below 0.63 eV", "formation_energy_in_r2scan_ev": 7.01, "bonds_of_the_added_Bi": "N at 2.09, N at 2.15, N at 2.18, N at 2.57 Å", "atoms_with_most_spin": [{"atom": "N34", "spin": 0.75, "from_the_added_atom_angstrom": 5.7, "bonds": "Si at 1.67, Si at 1.70 Å"}, {"atom": "N22", "spin": 0.14, "from_the_added_atom_angstrom": 4.8, "bonds": "Si at 1.75, Si at 1.80, Si at 1.83 Å"}], "other_minima": [{"uncorrected_energy_over_this_in_hse06_ev": 0.9, "unpaired_electrons": 1, "carriers": "on or beside the defect"}], "unpaired_electrons_tried_in_either_method": [1], "starts": {"HSE06": 3, "r²SCAN": 28}, "largest_force_ev_per_angstrom": 0.027, "relaxed_positions_of_atoms_that_moved_over_0.15_angstrom": {"N1": [8.13, 4.0, 1.18], "N5": [-0.06, 4.83, 8.08], "N6": [5.91, 0.11, 6.91], "N7": [5.22, 3.48, 2.44], "N9": [1.34, 10.47, 7.64], "N10": [6.99, 7.15, 0.11], "N14": [4.49, 7.59, 6.53], "N15": [3.29, 3.83, 4.88], "N16": [2.3, 4.19, 2.53], "N18": [1.18, 0.2, 2.08], "N20": [9.39, 6.49, 9.69], "N23": [1.44, 7.66, 5.98], "N24": [9.8, 3.31, 4.22], "N25": [5.18, 5.38, 4.61], "N27": [2.52, 1.56, 6.26], "N28": [7.16, 8.09, 8.07], "N30": [4.62, 9.1, 8.85], "N31": [4.22, 7.86, 0.68], "N32": [5.07, 6.03, 1.84], "N33": [8.85, 7.1, 1.95], "N36": [9.6, 3.52, 9.64], "N38": [7.45, 5.19, 3.39], "N39": [8.56, 9.0, 10.38], "N42": [1.18, 1.56, 4.21], "N45": [9.6, 8.05, 6.47], "N48": [2.83, 9.06, 2.49], "N49": [1.14, 4.77, 0.13], "N50": [10.4, 10.41, 5.69], "N51": [2.92, 6.84, 3.61], "N53": [5.59, 2.44, 5.02], "N54": [2.96, 5.61, 7.18], "N55": [-0.4, 5.41, 2.51], "N56": [2.39, 7.9, 8.6], "N57": [3.61, 1.58, 3.23], "N61": [1.1, 5.25, 4.78], "N62": [0.2, 7.97, 3.89], "N63": [0.38, 8.11, 1.1], "N64": [7.03, 6.84, 5.7], "Si65": [7.66, 9.59, 9.03], "Si68": [5.76, 5.1, 3.04], "Si70": [10.53, 7.21, 2.22], "Si71": [8.59, 5.37, 2.12], "Si72": [5.39, 7.02, 5.14], "Si74": [1.33, 0.29, 5.76], "Si75": [7.93, 8.16, 6.21], "Si76": [7.93, 5.53, 5.04], "Si79": [10.64, 7.31, 5.28], "Si81": [-0.34, 3.15, 8.49], "Si82": [4.9, 3.92, 5.51], "Si84": [2.66, 2.24, 4.71], "Si85": [2.5, 0.04, 3.21], "Si86": [1.9, 8.19, 4.3], "Si89": [10.38, 5.09, 9.42], "Si92": [10.11, 9.55, 7.23], "Si93": [9.38, 2.87, 0.57], "Si94": [7.68, 6.65, 9.29], "Si97": [0.78, 4.26, 1.74], "Si98": [1.38, 9.25, 8.82], "Si99": [4.06, 7.62, 2.45], "Si100": [2.73, 7.27, 7.04], "Si103": [2.55, 5.17, 3.95], "Si107": [2.34, 1.33, 7.96], "Si110": [9.99, 8.09, 10.06], "Bi112": [1.47, 4.24, 6.65]}}, {"charge": "−1", "unpaired_electrons": 0, "carriers": "on or beside the defect", "lowest_of_the_charges_tried_at_fermi_levels": "above 0.63 eV and below 3.44 eV", "formation_energy_in_r2scan_ev": 7.11, "correction_included_in_hse06_ev": -0.13, "bonds_of_the_added_Bi": "N at 2.08, N at 2.16, N at 2.18, N at 2.57 Å", "unpaired_electrons_tried_in_either_method": [0, 2], "starts": {"HSE06": 1, "r²SCAN": 43}, "largest_force_ev_per_angstrom": 0.012, "relaxed_positions_of_atoms_that_moved_over_0.15_angstrom": {"N1": [8.14, 3.98, 1.17], "N5": [-0.06, 4.82, 8.07], "N6": [5.88, 0.11, 6.88], "N7": [5.22, 3.48, 2.42], "N9": [1.45, 10.48, 7.63], "N10": [6.99, 7.12, 0.08], "N14": [4.47, 7.58, 6.51], "N15": [3.28, 3.83, 4.86], "N16": [2.3, 4.19, 2.52], "N18": [1.17, 0.21, 2.06], "N20": [9.43, 6.51, 9.71], "N23": [1.41, 7.66, 5.98], "N24": [9.81, 3.29, 4.22], "N25": [5.16, 5.38, 4.58], "N27": [2.54, 1.58, 6.24], "N28": [7.13, 8.11, 8.03], "N30": [4.59, 9.11, 8.82], "N31": [4.24, 7.9, 0.68], "N32": [5.05, 6.03, 1.81], "N33": [8.84, 7.1, 1.93], "N38": [7.44, 5.2, 3.36], "N39": [8.55, 9.0, 10.36], "N42": [1.19, 1.55, 4.19], "N45": [9.56, 8.01, 6.46], "N47": [-0.24, 9.0, 8.93], "N48": [2.81, 9.07, 2.49], "N49": [1.15, 4.77, 0.11], "N50": [10.41, 10.38, 5.71], "N51": [2.91, 6.84, 3.6], "N53": [5.58, 2.44, 5.0], "N54": [2.93, 5.6, 7.17], "N55": [-0.41, 5.41, 2.49], "N56": [2.35, 7.89, 8.6], "N57": [3.61, 1.58, 3.21], "N61": [1.09, 5.25, 4.76], "N62": [0.19, 7.97, 3.88], "N63": [0.37, 8.14, 1.09], "N64": [7.0, 6.83, 5.67], "Si68": [5.75, 5.1, 3.01], "Si70": [10.53, 7.21, 2.2], "Si71": [8.59, 5.37, 2.09], "Si72": [5.36, 7.01, 5.12], "Si74": [1.36, 0.27, 5.8], "Si75": [7.88, 8.15, 6.22], "Si79": [10.62, 7.3, 5.27], "Si81": [-0.33, 3.14, 8.48], "Si82": [4.9, 3.92, 5.51], "Si84": [2.67, 2.24, 4.69], "Si85": [2.48, 0.05, 3.22], "Si86": [1.89, 8.19, 4.3], "Si89": [10.36, 5.08, 9.4], "Si92": [10.03, 9.5, 7.21], "Si93": [9.39, 2.85, 0.56], "Si94": [7.7, 6.53, 9.28], "Si97": [0.78, 4.26, 1.72], "Si98": [1.38, 9.28, 8.8], "Si99": [4.06, 7.64, 2.44], "Si100": [2.7, 7.26, 7.04], "Si103": [2.55, 5.17, 3.94], "Si107": [2.39, 1.36, 7.95], "Si110": [9.99, 8.11, 10.04], "Bi112": [1.46, 4.24, 6.63]}}, {"charge": "−2", "unpaired_electrons": 1, "carriers": "some trapped elsewhere in the film", "lowest_of_the_charges_tried_at_fermi_levels": "above 3.44 eV", "formation_energy_in_r2scan_ev": 9.9, "correction_included_in_hse06_ev": 0.05, "bonds_of_the_added_Bi": "N at 2.09, N at 2.11, N at 2.17, N at 2.47 Å", "atoms_with_most_spin": [{"atom": "Si80", "spin": 0.42, "from_the_added_atom_angstrom": 7.1, "bonds": "N at 1.72, N at 1.73, N at 1.84 Å"}, {"atom": "N1", "spin": 0.16, "from_the_added_atom_angstrom": 6.6, "bonds": "Si at 1.76, Si at 1.82, Si at 1.84 Å"}, {"atom": "N7", "spin": 0.1, "from_the_added_atom_angstrom": 5.5, "bonds": "Si at 1.73, Si at 1.80, Si at 1.84, Si at 1.88 Å"}], "other_minima": [{"uncorrected_energy_over_this_in_hse06_ev": 0.6, "unpaired_electrons": 1, "carriers": "on or beside the defect"}, {"uncorrected_energy_over_this_in_hse06_ev": 1.2, "unpaired_electrons": 1, "carriers": "on or beside the defect"}], "unpaired_electrons_tried_in_either_method": [1], "starts": {"HSE06": 3, "r²SCAN": 44}, "largest_force_ev_per_angstrom": 0.04, "relaxed_positions_of_atoms_that_moved_over_0.15_angstrom": {"N1": [8.39, 4.36, 0.88], "N7": [5.02, 3.37, 2.51], "N9": [1.19, 10.38, 7.67], "N15": [3.24, 3.75, 4.95], "N16": [2.32, 4.13, 2.6], "N23": [1.38, 7.61, 6.08], "N24": [9.75, 3.36, 4.15], "N25": [5.01, 5.37, 4.59], "N27": [2.49, 1.44, 6.29], "N30": [4.61, 9.11, 8.8], "N31": [4.43, 7.98, 0.7], "N32": [4.78, 5.97, 1.85], "N42": [1.11, 1.56, 4.29], "N45": [9.53, 8.06, 6.46], "N48": [2.85, 9.07, 2.41], "N50": [10.36, 10.38, 5.66], "N51": [2.87, 6.86, 3.66], "N53": [5.6, 2.49, 4.99], "N54": [2.98, 5.56, 7.23], "N55": [-0.12, 5.52, 2.54], "N57": [3.55, 1.48, 3.28], "N61": [1.1, 5.21, 4.84], "N62": [0.19, 7.98, 3.95], "N64": [6.98, 6.82, 5.62], "Si72": [5.33, 7.01, 5.11], "Si74": [1.26, 0.26, 5.71], "Si75": [7.84, 8.17, 6.21], "Si80": [6.45, 3.2, 1.36], "Si82": [4.86, 3.91, 5.55], "Si84": [2.63, 2.16, 4.76], "Si85": [2.52, -0.06, 3.21], "Si86": [1.84, 8.11, 4.44], "Si92": [10.14, 9.54, 7.24], "Si97": [0.84, 4.32, 1.78], "Si99": [4.02, 7.64, 2.46], "Si101": [3.39, 2.9, 2.15], "Si103": [2.56, 5.15, 4.0], "Si104": [5.47, 1.78, 3.41], "Si107": [2.28, 1.24, 7.98], "Si108": [10.46, 4.83, 3.97], "Bi112": [1.51, 4.19, 6.65]}}]}